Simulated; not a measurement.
{"formula": "Rb2LaNpO6", "space_group": "Fm-3m", "property": "refractive index and optical absorption", "method": {"name": "r²SCAN with spin–orbit coupling, by independent particles, with the shift that would give HSE06's gap without the coupling, and without excitons, local fields or phonons", "program": "dft", "known_error": "In our tests it missed 15 measured gaps of compounds of Tl, Pb or Bi by 0.4 eV on average, mostly too low, and eight refractive indices were 4% too high."}, "notes": ["Each transition is smeared by 0.1 eV, which limits how well an onset is placed.", "The remaining notes are on the crystal's structure and ground state.", "Where empty 5f levels set the gap, that in r²SCAN can be far narrower than a hybrid functional's, and we haven't tested it against measurement.", "With spin–orbit coupling a gap in r²SCAN is usually too narrow, so it needn't be nearer the real one than the gap without."], "caution": "Some of these results are doubtful; see the notes after them.", "structure": {"cell": {"a": 8.846}, "sites": [["Rb", "8c", 0.25, 0.25, 0.25], ["La", "4a", 0, 0, 0], ["Np", "4b", 0.5, 0.5, 0.5], ["O", "24e", 0.2717, 0, 0]], "relaxed_in": "r²SCAN", "starting_structure": "a calculated one from the Alexandria database"}, "values": {"refractive_index_at_long_wavelengths": 2.0, "electronic_permittivity": 3.99, "refractive_index_at_589_nm": 2.06, "abbe_number": null, "onset_of_direct_absorption_at_1_per_μm_eV": 3.22, "onset_above_band_gap_eV": 0.52, "onset_of_direct_absorption_at_10_per_μm_eV": 4.41, "direct_absorption_at_589_nm_per_μm": 0, "efficiency_of_an_ideal_solar_cell_0.5_μm_thick_by_direct_absorption_percent": 3.0}, "ground_state": {"method": "r²SCAN", "program": "dft", "energy_above_hull_meV_per_atom": 14, "magnetic_order": "none"}, "notes_on_the_results": {"notes": ["Every transition is moved up by 1.74 eV, which without the coupling would make the least direct gap 3.10 eV, as in HSE06. The coupling narrows r²SCAN's least direct gap by 0.39 eV, to 0.97 eV, which the shift makes 2.71 eV. It narrows r²SCAN's band gap by 0.41 eV, and the same change turns the 3.10 eV in HSE06 into 2.70 eV.", "Direct absorption that is under 1 per μm, but can still matter in a thick piece, begins at the least direct gap of 2.71 eV.", "Up to 10 eV, the mean ε₂, smoothed by 0.1 eV, has 5 peaks, of which the lowest in energy and the most prominent are 0.70 at 3.5 eV, 4.9 at 4.7 eV, 3.0 at 6.1 eV and 5.7 at 7.4 eV.", "The index rises by 0.0579 from 656 to 486 nm, for an Abbe number of 18.4, which doesn't count, since the crystal absorbs at or near those wavelengths.", "Sunlight (AM1.5G) offers 4.0 mA/cm² above the band gap of 2.70 eV, of which a film 500 nm thick on a mirror, with no reflection at its front, absorbs 1.4. With only the radiative loss of a perfect absorber with that gap, a film's efficiency would be 3.0%. That is as uncertain as the absorption near the edge.", "Without the coupling, by the same functional and shift, absorption would reach 1 per μm at 4.02 eV, which is 0.92 eV above its band gap of 3.10 eV; the index at 589 nm would be 2.07; the Abbe number would be 20.3; a film's efficiency would be 0.2%.", "With an empty 5f shell, the real absorption can begin far under HSE06's gap. UO₃'s begins about 1 eV under it (Wei et al., Chem. Sci. 16, 6744, 2025), and uranyl salts absorb from 2.5 eV (Skrodzki et al., Sci. Rep. 8, 11629, 2018), though our HSE06 gives UO₂F₂ a gap of 5.0 eV. The shift exceeds the unshifted direct gap with the coupling, so the strength of the absorption near the edge is uncertain. r²SCAN misplaces the f levels of La and Np, so the transitions from or to them are unreliable."]}, "run_times": {"this_property": ["HSE06 single point with band energies (10 atoms, 5×5×5 k-mesh, bands at 3 k-points): 73 s on 16 vCPUs (Intel Xeon).", "r²SCAN+SOC single point with band energies (10 atoms, 4×4×4 k-mesh, with a search for the band edges over many further k-points): 13 s on 16 vCPUs (AMD EPYC).", "r²SCAN+SOC single point with independent-particle optics (10 atoms, 6×6×6 k-mesh, 30×30×30 k-mesh for the optics, 120 empty bands): 35 min on 32 vCPUs (Intel Xeon).", "r²SCAN single point with independent-particle optics (10 atoms, 6×6×6 k-mesh, 30×30×30 k-mesh for the optics, 60 empty bands): 3.8 min on 16 vCPUs (Intel Xeon).", "r²SCAN single point with independent-particle optics (10 atoms, 5×5×5 k-mesh, 60 empty bands, k·p interpolation between the k-points): 66 s on 4 vCPUs (Intel Xeon).", "Together these used 20 vCPU-hours."]}}